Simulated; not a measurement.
{"formula": "K2Ca(CO3)2", "space_group": "R-3m", "property": "relaxed structure and ground state", "method": {"name": "r²SCAN+rVV10", "program": "dft", "in_general": "The crystal is relaxed with density functional theory in a plane-wave PAW code, using r²SCAN+rVV10, with spin. That is r²SCAN, a meta-GGA functional, with the nonlocal rVV10 term for dispersion forces. DFT starts from a learned potential's guess (PET-MAD or PET-OMat) where that lies near the starting structure, and from the starting structure too where the guess goes far. A few collinear magnetic orders are tried wherever a moment survives, and the relaxation keeps the starting symmetry unless such an order lowers it. All this is at 0 K, for perfectly ordered crystals, without zero-point energy, spin–orbit coupling or a Hubbard U."}, "values": {"volume_Å3_per_atom": 13.38, "density_g_per_cm3": 2.69, "formation_energy_eV_per_atom": -2.219, "cohesive_energy_eV_per_atom": 5.54, "band_gap_eV": 5.13, "least_direct_gap_eV": 5.13, "magnetic_order": "none"}, "structure": {"cell": {"a": 5.367, "c": 17.703}, "sites": [["K", "6c", 0, 0, 0.2091], ["Ca", "3a", 0, 0, 0], ["C", "6c", 0, 0, 0.4131], ["O", "18h", 0.1385, 0.8615, 0.5864]], "relaxed_in": "r²SCAN+rVV10", "starting_structure": "a measured one from the Crystallography Open Database", "before_relaxation": {"space_group": "R-3m", "cell": {"a": 5.382, "c": 18.156}, "sites": [["K", "6c", 0, 0, 0.2093], ["Ca", "3a", 0, 0, 0], ["C", "6c", 0, 0, 0.4117], ["O", "18h", 0.1378, 0.8622, 0.5875]]}}, "measured": ["Measured at an unlisted temperature: a = 5.382 Å and c = 18.156 Å (Effenberger and Langhof, Acta Crystallographica C, 1984; COD 9016684). The relaxed volume is 3.0% smaller. In the measured cell, the relaxed fractional coordinates put every atom within 0.03 Å of its measured place."], "notes_on_the_results": {"notes": ["Relaxed K₂Ca(CO₃)₂: space group R-3m, 11 atoms in the primitive cell, 13.38 Å³ per atom, 2.69 g/cm³", "Neighbours: K has 9 O (6 at 2.81 and 3 at 2.91 Å), 4 C (3 at 3.20 and 1 at 3.61 Å) and 3 K at 3.44 Å [3 more C at 3.85 Å]. Ca has 6 O at 2.30 Å [CaO₆ octahedron, angles 86 to 94°]. C has 3 O at 1.29 Å and 4 K (3 at 3.20 and 1 at 3.61 Å). O has 1 C at 1.29 Å, 1 Ca at 2.30 Å and 3 K (2 at 2.81 and 1 at 2.91 Å). The shortest K–Ca distance is 3.70 Å.", "Formation energy: −2.219 eV per atom, from bcc K (space group Im-3m), fcc Ca (space group Fm-3m), graphite (space group P6_3/mmc) and O₂ molecules.", "Magnetism: no moments survive from a start with parallel spins.", "Band gap (r²SCAN+rVV10): 5.13 eV, direct, at Γ."]}, "run_times": {"this_calculation": ["r²SCAN+rVV10 single point, 2 runs (11 atoms): 5 s (245 k-points) and 6 s (108 k-points, spin-polarised) on 4 vCPUs (AMD EPYC).", "r²SCAN+rVV10 relaxation (11 atoms, 108 k-points, 8 steps): 7 s on 4 vCPUs (AMD EPYC).", "r²SCAN+rVV10 single point with band energies, 2 runs (11 atoms, 108 k-points): 4 s (bands at 13 k-points) and 6 s (bands at 60 k-points) on 4 vCPUs (AMD EPYC).", "Together these used 1.9 vCPU-minutes."]}}